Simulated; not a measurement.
{"material": "amorphous Si₉₃Ti₇ oxynitride with 28% N", "family": "silicate, aluminate and oxynitride glasses", "design": {"Al": 0, "Mg": 0, "Sr": 0, "La": 0, "Y": 0, "Sc": 0, "Ta": 0, "Ti": 7, "nitrogen": 28}, "nominal_atomic_percent": {"Si": 33.76, "Ti": 2.54, "O": 45.86, "N": 17.83}, "method": "A learned potential (a NEP fitted to r²SCAN) cooled 16 melts of about 401 atoms from 4186 K at 7 K/ps in LAMMPS. Anions were kept from pairing in the melts, and any percentage of N in the name is of the anions. The densities and neighbours are the potential's, at 300 K, over the 16 that stayed amorphous. The mean coordination counts the anions around a cation, which lie within 2.1 Å of Si and 2.55 Å of Ti, or 0.1 Å more for nitrogen. The neighbours are counted in the same way. The rest are means over small cells, which the potential quenched faster. r²SCAN in the DFT code relaxed the atoms without spin, in a cell whose volume the potential had set, and HSE06 was run on the result. A gap lies between a cell's highest filled and lowest empty levels at Γ, so tail and defect states count. The formation energy is from the elements' crystals and O₂ and N₂ molecules, with no correction. The quench is many orders of magnitude faster than any real melt's, and the glass has no hydrogen or pores, so a deposited film may be denser or lighter. This composition may crystallise, unmix or lose nitrogen when it is really melted.", "check_against_measurements": {"summary": "This method's density was compared with 56 measurements on bulk silicate, aluminate and oxynitride glasses, of which 23 were new after the potential's last refit. It was 4% low on average and 11% low at worst, in the only glass with Ta, and a change between two glasses was off by 3.7% (root mean square). Only one glass had Ti, and every one with nitrogen also had Mg, Sr, Sc, Y or La. The number density is the same quantity over the known mean mass, so it has the same errors. No deposited film was compared, and nor was any gap, formation energy or coordination number.", "properties": {"density": {"bar": "met", "least_change_taken_as_resolved": "8%"}, "number density": {"bar": "met", "least_change_taken_as_resolved": "8%"}}}, "density_g_per_cm3": {"mean": 2.559, "standard_error": 0.011}, "atoms_per_nm3": {"mean": 75.035, "standard_error": 0.331}, "mean_coordination": {"mean": 4.03, "standard_error": 0.004}, "formation_energy_ev_per_atom": {"mean": -2.318, "standard_error": 0.008}, "r2scan_gap_ev": {"mean": 2.474, "standard_error": 0.217}, "hse06_gap_ev": {"mean": 3.625, "standard_error": 0.237}, "each_glass_density_g_per_cm3": [2.482, 2.575, 2.621, 2.56, 2.606, 2.493, 2.553, 2.569, 2.635, 2.526, 2.555, 2.542, 2.492, 2.543, 2.578, 2.607], "neighbours": {"Si": {"O": {"number": 2.56, "distance_angstrom": 1.633}, "N": {"number": 1.437, "distance_angstrom": 1.737}}, "Ti": {"O": {"number": 2.613, "distance_angstrom": 1.904}, "N": {"number": 1.859, "distance_angstrom": 2.008}}}, "small_cells": {"asked": 6, "relaxed": 6, "with_hse06": 6, "whose_relaxation_ended_early": 0, "with_crystalline_order": 0}, "run_times": ["a learned potential's quench at 7 K/ps in LAMMPS, 4 melts to a run, 4 runs (397 to 402 atoms): 5,019 to 5,116 s each on 4 vCPUs (AMD EPYC).", "a learned potential's quench of 6 small cells in LAMMPS (80 atoms): 327 s on 4 vCPUs (AMD EPYC).", "r²SCAN relaxation, 6 runs (77 to 80 atoms): 19 to 66 s each on 16 vCPUs (AMD EPYC, Intel Xeon).", "r²SCAN single point, 6 runs (77 to 80 atoms): 7 to 10 s each on 16 vCPUs (AMD EPYC, Intel Xeon).", "HSE06 single point, 6 runs (77 to 80 atoms): 15 to 30 s each on 16 vCPUs (AMD EPYC)."]}